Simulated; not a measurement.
{"subject": "Diffusion of one Co adatom on Co(0001) with Cr in a quarter of its top layer", "series": ["Adatoms on Co(0001) with Cr in a quarter of its top layer, in which the adatom changes", "Co adatoms on Co(0001), with a solute in a quarter of its top layer, in which the solute changes"], "substrate": "The cell has Co₆₀Cr₄ and one adatom, in 10.06 × 10.06 Å at 60°, and is 22.0 Å high. It was cut from the hcp crystal (a = 2.516 Å in RPBE, and r²SCAN+rVV10's c/a of 1.626), with close-packed rows along x, and its lowest 32 atoms are held. The added element's arrangement is a chosen model, p(2×2), and wasn't compared with others, such as mixed, clustered or misfitted ones. In RPBE the slab's moments of over 0.3 μB are of both signs. The clean slab was relaxed in each semilocal method, also from one random shake, which found nothing lower by over 0.02 eV. No other reconstruction was tried, whatever the real face does.", "method": {"RPBE": "Plane-wave PAW in the DFT code, with a cutoff of 420 eV (the middle of a smooth one), 3 × 3 k-points centred on Γ, Gaussian smearing of 0.15 eV extrapolated to zero, and a dipole correction. Spin is collinear, with a free moment. Each site and saddle is converged to 0.03 eV/Å on DFT's own forces, and each saddle's DFT curvature along its path is negative or nearly zero, unless a doubt says otherwise. Forces had an SCF tolerance of 1e-6 eV an atom, which is looser than the default. Each energy had the default, and the program's search for lower electronic states. In a magnetic slab that search keeps the order of the slab's moments.", "r²SCAN+rVV10": "Converged in the same way at its own lattice constant (-2.1%), with a cutoff of 510 eV. RPBE's points didn't give its barriers, so it had a search of its own, from those paths.", "search": "The learned potential PET-OMat-S v1.0.0, corrected to this case's 16 RPBE points, proposed the structures. From 10 unlike places it found 2 sites and traced 1 path between sites, and 5 exchanges with one surface atom, of which DFT followed the lowest if it came within about 0.6 eV of the hops. Every energy here is DFT's, but which sites a saddle joins, and the stability of each point in other directions, rest on that corrected potential. An exchange that DFT didn't follow can still end far below the adatom's lowest site.", "left_out": "The energies have no zero-point or thermal part, and no spin–orbit coupling. The cell is neutral, and the surface has no defects but those named."}, "known_errors": ["No measurement on a strained, capped, alloyed or partly covered metal was compared. Against 87 measured barriers on flat faces, mostly of metals, r²SCAN+rVV10's median error is 26% (0.08 eV), more often too high than too low, which misses our mark of 20%. Between cases that share an adatom or a substrate and differ by over 0.1 eV, it has the right order in 169 of 186 pairs, with a mean error of 47% of the mean difference. The measurements have errors too, and those of different laboratories sometimes differ severalfold. On the 67 that all three have, the median errors are 25% in r²SCAN+rVV10, 26% in PBEsol and 19% in RPBE.", "Against 26 measured adsorption energies of metal atoms, nearly all on metals, r²SCAN+rVV10's median error is 26% (0.53 eV; always guessing the measured median gives 15%), and it binds too strongly in 21. That misses our mark of 10%.", "A harder search from other starts, begun on another potential, was made for 24 random cases of this sort. It changed none of 31 barriers by over 0.03 eV, and 2 more had a value in only one of the searches. Rearranged structures are only met by chance, and it met one over 0.1 eV below the usual search's lowest in 1 of those cases. In one its lowest site was 1.6 eV (20%) higher.", "In 15 random cases on flat metals, two more layers with a finer k-mesh and more vacuum changed barriers by a mean of 0.01 eV (2% of their mean size) and at most 0.03 eV, and adsorption energies by a mean of 0.04 eV (1% or less of their mean size) and at most 0.14 eV. In 1 case the larger cell gave no barrier. In one more the two cells' lowest sites were unlike structures, 2.8 eV apart.", "In 11 random cases on flat metals, a wider cell changed barriers by a mean of 0.01 eV (3% of their mean size) and at most 0.07 eV, and adsorption energies by a mean of 0.04 eV (1% of their mean size) and at most 0.11 eV. In one more the two cells' lowest sites were unlike structures, 1.1 eV apart."], "meanings": "An adsorption energy is from the clean slab and the free atom, and is negative where the atom binds. A barrier for hopping is the highest saddle on the lowest route that was found from the adatom's lowest site to a copy of it, less that site's energy. A structure counts as rearranged, and not as a site, if an atom of the slab has left its place, or if the adatom lies over 2 Å below where it would touch the slab from above (by covalent radii).", "energies_eV": {"barrier for hopping, in the easiest direction": {"RPBE": 0.53, "r²SCAN+rVV10": 0.709}, "adsorption energy": {"RPBE": -3.55, "r²SCAN+rVV10": -4.214}}, "rates_per_second": {"about": "At 25, 100, 250 and 400 °C, for crossing one copy of that saddle from the site that its barrier counts from, by transition-state theory with no tunnelling or recrossing. Every method takes RPBE's prefactors, which treat the adatom alone, on a held slab, as a quantum harmonic oscillator. The prefactors haven't been checked against measurements, and an error of 0.1 eV in a barrier changes a rate 49-fold at 25 °C and 5.6-fold at 400 °C.", "hopping, in the easiest direction": {"prefactor": "3.3e12, 3.3e12, 3.3e12, 3.3e12 (from vibrations of 3.2, 3.2 and 6.6 THz at the site, and 3.3 and 6.2 THz across the saddle)", "RPBE": "3.6e3, 2.3e5, 2.6e7, 3.5e8", "r²SCAN+rVV10": "3.4e0, 8.7e2, 4.8e5, 1.6e7"}}, "routes_in_RPBE": {"barrier for hopping, in the easiest direction": "Routes of this height span the whole plane. On the corrected potential one of them has 2 moves, of 2.9 and 2.9 Å, and advances by (-2.5, 4.3) Å."}, "sites_and_saddles_in_RPBE": {"lowest site": {"place": "an hcp hollow (above an atom of the second layer)", "nearest_neighbours_A": "3 Co at 2.29", "height_over_the_clean_slab's_outermost_atom_A": 1.54, "most_displaced_atom_of_the_slab": "Co, by 0.07 Å", "adatom's_Bader_charge_e": 0.01, "adatom's_Hirshfeld_moment_muB_along_the_top_layer's": 2.1, "change_in_the_work_function_eV": -0.4, "atoms_around_the_adatom_A": "Co 0.00 0.00 0.00; Co -1.31 -0.76 -1.71; Co 0.00 1.51 -1.71; Co 1.31 -0.76 -1.71; Cr -2.50 1.45 -1.49; Cr 0.00 -2.89 -1.49; Cr 2.50 1.45 -1.49; Co 0.00 0.00 -3.68"}, "saddle of the hop": {"energy_over_the_lowest_site_eV": 0.53, "place": "0.2 Å from a bridge", "nearest_neighbours_A": "1 Co at 2.20, 1 Cr at 2.28, 1 Co at 2.57", "height_over_the_clean_slab's_outermost_atom_A": 1.61, "most_displaced_atom_of_the_slab": "Cr, by 0.17 Å", "adatom's_Bader_charge_e": -0.05, "adatom's_Hirshfeld_moment_muB_along_the_top_layer's": 1.87, "change_in_the_work_function_eV": -0.4, "adatom's_rough_share_of_the_motion_along_the_path": 0.94, "atoms_around_the_adatom_A": "Co 0.00 0.00 0.00; Co -0.78 0.98 -1.81; Cr 0.58 -1.35 -1.74; Co 1.74 0.88 -1.67; Co -1.95 -1.25 -1.70; Co 0.53 3.09 -1.78; Co 3.04 -1.28 -1.78; Co -3.27 0.91 -1.78; Co -0.74 -0.55 -3.75; Co -0.73 -3.45 -1.78; Cr -2.00 3.09 -1.64; Co 0.53 1.63 -3.74; Co 1.78 -0.54 -3.74"}, "other site 1": {"energy_over_the_lowest_site_eV": 0.118, "place": "an fcc hollow (above no atom of the second layer)", "nearest_neighbours_A": "3 Co at 2.30", "height_over_the_clean_slab's_outermost_atom_A": 1.57, "most_displaced_atom_of_the_slab": "Cr, by 0.07 Å", "adatom's_Bader_charge_e": 0.02, "adatom's_Hirshfeld_moment_muB_along_the_top_layer's": 2.13, "change_in_the_work_function_eV": -0.4, "atoms_around_the_adatom_A": "Co 0.00 0.00 0.00; Co 0.00 -1.51 -1.73; Co -1.31 0.75 -1.73; Co 1.31 0.75 -1.73; Cr -2.50 -1.44 -1.50; Cr 0.00 2.89 -1.51; Cr 2.50 -1.44 -1.51; Co 0.00 1.46 -3.71; Co 1.26 -0.73 -3.71; Co -1.26 -0.73 -3.71"}}, "in_the_other_searches": {"r²SCAN+rVV10": {"lowest site": {"place": "an fcc hollow (above no atom of the second layer)", "nearest_neighbours_A": "3 Co at 2.30", "size_of_the_adatom's_moment_muB": 2.27}, "saddle of the easiest hop": {"place": "the site atop an atom", "nearest_neighbours_A": "1 Co at 2.14", "size_of_the_adatom's_moment_muB": 2.04}}}, "clean_surface": {"work_function_eV": {"RPBE": 4.63, "r²SCAN+rVV10": 4.86}, "top_layer's_d_band_centre_from_the_Fermi_level_eV": {"RPBE": {"Co": -1.42, "Cr": -0.15}}, "largest_Hirshfeld_moment_of_an_atom_muB": {"RPBE": 3.11, "r²SCAN+rVV10": 3.6}}, "free_atom": {"moment_muB": {"RPBE": 3.0, "r²SCAN+rVV10": 3.0}}, "run_times": ["r²SCAN+rVV10 relaxation of a bulk metal in the DFT code (2 atoms): 14 s on 8 vCPUs (AMD EPYC).", "r²SCAN+rVV10 relaxation of a clean slab (64 atoms): 948 s on 16 vCPUs (AMD EPYC 9755).", "RPBE relaxation of a bulk metal in the DFT code (2 atoms): 13 s on 8 vCPUs (AMD EPYC).", "RPBE relaxation of a clean slab, 2 runs (64 atoms): 103 to 245 s each on 16 vCPUs (AMD EPYC 9755, Intel Xeon 6975P-C).", "search for sites and paths on the learned potential PET-OMat-S v1.0.0 (65 atoms): 167 s on 8 vCPUs (AMD EPYC).", "RPBE single points that steer the search in the DFT code, 4 runs (65 atoms): 87 to 251 s each on 16 vCPUs (AMD EPYC, Intel Xeon).", "search for sites and paths on the learned potential PET-OMat-S v1.0.0, corrected to the DFT points so far, 9 runs (65 atoms): 64 to 390 s each on 8 vCPUs (AMD EPYC, Intel Xeon).", "RPBE points that settle a minimum, and its search for lower states, in the DFT code, 2 runs (65 atoms): 288 to 410 s each on 16 vCPUs (AMD EPYC, Intel Xeon).", "RPBE points that settle a saddle, and its search for lower states, in the DFT code (65 atoms): 767 s on 16 vCPUs (Intel Xeon).", "RPBE single point of a clean slab, with the search for lower states, in the DFT code (64 atoms): 153 s on 16 vCPUs (AMD EPYC 9R45).", "RPBE states of a free atom in the DFT code (1 atoms): 30 s on 8 vCPUs (AMD EPYC).", "RPBE single points for the adatom's vibrations in the DFT code, 2 runs (65 atoms): 535 to 1,291 s each on 16 vCPUs (AMD EPYC, Intel Xeon).", "r²SCAN+rVV10 single point of a clean slab, with the search for lower states, in the DFT code (64 atoms): 364 s on 16 vCPUs (AMD EPYC).", "r²SCAN+rVV10 states of a free atom in the DFT code (1 atoms): 152 s on 8 vCPUs (AMD EPYC).", "r²SCAN+rVV10 points that settle a minimum, and its search for lower states, in the DFT code, 2 runs (65 atoms): 504 to 625 s each on 16 vCPUs (AMD EPYC).", "r²SCAN+rVV10 points that settle a saddle, and its search for lower states, in the DFT code, 2 runs (65 atoms): 609 to 6,720 s each on 16 vCPUs (AMD EPYC).", "r²SCAN+rVV10 single points that steer the search in the DFT code, 3 runs (65 atoms): 249 to 350 s each on 16 vCPUs (AMD EPYC)."]}